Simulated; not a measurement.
{"formula": "Y6Zn5Ge", "space_group": "Cmmm", "property": "orbital make-up of the electronic states", "method": {"name": "r²SCAN, with Löwdin's projections of the states", "program": "our DFT code", "known_error": "In our tests on 61 crystals, our DFT code and VASP agreed within 0.05 eV on a centre and 1 point on a share nine times in ten, but another choice of orbitals often changes a share by 10 to 60% of itself, and typically moves a centre by 0.1 eV, or by 0.3 for an early metal's d and 0.7 for a metal's p."}, "notes": ["Our DFT code projects the states on free atoms' orbitals, made orthogonal by Löwdin's method, and our own script averages over energy, so counts and shares are approximate.", "A shell's centre is the mean energy of the middle 80% of its filled states, over all its element's atoms, and its marks are the means around their 10% and 90% points. Its count includes its share of the bonds, so a formally empty shell has one too.", "In our tests against measurement (in arXiv:1505.05245 and arXiv:2007.11150), r²SCAN put the d states of Zn and Cd 1.6 to 3.2 eV too high.", "Energies are from the Fermi level, and states are counted down to −17 eV. A shell may have gaps between its marks, so its centre is a mean and needn't be a level. Weight in a distant band can pull a mark far out, and the centre too.", "Densities of states are of both spins, and are converged to about 5%, except beside narrow peaks and in dips. Those at the Fermi level are averaged over about 0.1 eV, so beside a steep edge they take in its tail.", "The rest of the states lies in shells that aren't named, such as most elements' outer s, or in no orbital, as between the atoms. Most metals' empty p shells aren't projected on, so their neighbours' counts and shares take in part of that weight.", "The d shell of Y is wide enough to take in part of the neighbours' states, so its weight in the filled states and at the Fermi level can be too high."], "structure": {"cell": {"a": 5.021, "b": 15.191, "c": 7.093}, "sites": [["Y", "4k", 0, 0, 0.2532], ["Y", "8n", 0, 0.3344, 0.2485], ["Zn", "2b", 0.5, 0, 0], ["Zn", "4i", 0, 0.1672, 0], ["Zn", "4j", 0, 0.1783, 0.5], ["Ge", "2c", 0.5, 0, 0.5]], "relaxed_in": "r²SCAN", "starting_structure": "a calculated one from the Alexandria database"}, "values": {"filled_shells": {"Y 4d": {"electrons_per_atom": 2.4, "centre_eV": -1.83, "lower_mark_eV": -5.1, "upper_mark_eV": -0.2}, "Zn 3d": {"electrons_per_atom": 9.9, "centre_eV": -7.23, "lower_mark_eV": -7.3, "upper_mark_eV": -7.1}, "Ge 4s": {"electrons_per_atom": 1.4, "centre_eV": -8.63, "lower_mark_eV": -9.0, "upper_mark_eV": -6.1}, "Ge 4p": {"electrons_per_atom": 3.3, "centre_eV": -2.31, "lower_mark_eV": -4.2, "upper_mark_eV": -0.9}}, "states_at_the_fermi_level_per_eV_per_atom": 0.8, "mean_states_per_eV_per_atom_in_ranges_from_the_fermi_level": {"−1.5 to 0 eV": 0.63, "−0.3 to 0 eV": 0.74, "0 to 0.3 eV": 0.65, "0 to 1.5 eV": 0.7}, "shares_at_the_fermi_level_percent": {"Y 4d": 81, "Ge 4p": 2, "Zn 3d": 1, "the rest": 16}, "states_at_the_fermi_level_per_eV_per_atom_of_its_element": {"Y 4d": 1.29, "Zn 3d": 0.021, "Ge 4s": 0.02, "Ge 4p": 0.17}}, "ground_state": {"method": "r²SCAN", "program": "our DFT code", "energy_above_hull_meV_per_atom": 45, "magnetic_order": "none"}, "notes_on_the_results": {"notes": ["Within 1.5 eV of the Fermi level the density of states, per eV and atom and averaged over about 0.1 eV, is highest (1.26) at +1.35 eV. Within 1.5 eV of the Fermi level it is lowest (0.29) at +0.75 eV."]}, "run_times": {"this_property": ["Our DFT code, r²SCAN single point with density of states (12 atoms, 320 k-points, 1,960-point k-mesh for the density of states): 55 s on 16 vCPUs (AMD EPYC)."]}}